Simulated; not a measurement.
{"material": "amorphous SiO₂/largely crystalline HfO₂ with an oxide layer of 75% Ti and 25% Lu", "family": "dipole layers between amorphous silica and largely crystalline hafnia", "design": {"dopant": "Ti", "codopant": "Lu", "share": 25}, "added_cations_1e14_per_cm2": {"Lu": 1.81, "Ti": 5.44}, "method": "Learned potentials made this structure. NEP89 quenched the two films, and PET-MAD relaxed them, and then, with every mass set to 25 u, melted the middle of the stack at 5000 K, held it at 3200 K for 4.5 ps, cooled it to 1400 K in 9 ps and then to 100 K, and relaxed it. r²SCAN at 500 eV (PAW, Γ point, dipole correction) then relaxed it for up to 12 steps, towards 0.12 eV/Å. Atoms tagged 0 stayed where the potentials put them, and those tagged 2 moved as one body. The undoped stacks' and crystalline oxides' values were calculated beforehand in the DFT code, with the same PAW files. A threshold shift is the vacuum step of a blank, which is the same stack with a layer of HfO₂, less this stack's.", "check_against_measurements": "This method missed its check: for six elements, differences between mean shifts were 0.32 V off, where 0.25 was allowed and predicting no change gives 0.44. That supports a large change's direction, and not its size. The other quantities are unchecked. No measured shift was compared for Lu. Measured with Ti alone, in other stacks: about +0.25 V for 1 nm of its oxide (Maeng et al., Applied Physics Letters 96, 082905, 2010).", "limits": "There is no silicon channel, gate metal or fixed charge, and the layer was put at the interface by hand. The potentials have no explicit long-range electrostatics. PET-MAD's energies favour large dipoles more than r²SCAN's do, so it probably exaggerates differences between layers. The slab's free faces can set its gap. The melt's height is fixed by an assumed volume for each oxide, which the added thickness mostly repeats.", "note": "This is one small glass. Its step scatters from glass to glass by 0.6 to 1.2 V, depending on the layer, so only the mean of many is a prediction. A state's shares are as the DFT code divides it among the atoms, and another division would give other shares.", "zero_of_the_shifts": "The blank only adds HfO₂ to HfO₂, which should shift nothing, yet its vacuum step lies 0.26 ± 0.05 V from that of the stack with no layer, for an unknown cause. So the zero of these shifts is unsure by about that much, and those from the blank were mostly more negative than the measured ones. This layer's mean shift is negative from the blank and positive from the stack with no layer, so the calculation doesn't show which way it moves a threshold.", "threshold_shift_of_all_cells_V": {"mean": -0.099, "standard_error": 0.064, "cells": 126, "mean_from_the_stack_with_no_layer": 0.167}, "r2SCAN": {"vacuum_step_hafnia_less_silica_eV": -1.237, "slab_gap_eV": 3.06, "highest_filled_state_shares": {"O": 0.95, "Si": 0.0, "Hf": 0.04, "Ti": 0.01, "Lu": 0.0}, "lowest_empty_state_shares": {"O": 0.23, "Si": 0.0, "Hf": 0.01, "Ti": 0.75, "Lu": 0.01}, "threshold_shift_V": -0.38, "largest_force_left_eV_per_angstrom": 0.103, "dopants": {"Lu": {"effective_coordination_number": 4.3, "oxygen_bond_angstrom": 2.122, "share_of_its_oxygens_on_Si": 0.56, "share_of_its_oxygens_on_Hf": 0.22}, "Ti": {"effective_coordination_number": 4.03, "oxygen_bond_angstrom": 1.843, "share_of_its_oxygens_on_Si": 0.29, "share_of_its_oxygens_on_Hf": 0.58}}, "Si_O_Si_bridges": 42, "oxygens_on_one_Si": 12, "O_O_bonds": 0}, "structure_from_the_learned_potentials": {"cell_angstrom": [10.5, 10.5, 29.0], "elements": "O O O O Si O Si O O O O O Si O O Si Si Si O Si Si O O O Si O Si O O Si O O O Si O O O O O Si Si O O Si O O O O O Si Si O O O O O O Si Si O Si O O O Si Si O O Si O O Si O O Hf Hf O O O O O O O O O Hf Hf O Hf O Hf Hf Hf Hf O O Hf O Hf O O O O O O O O Hf Hf O Hf Hf Hf O O O Hf O O O O O O Hf O Hf O O O O O O Hf Hf O O O Hf O O O O Hf Hf Ti O O O Lu Ti O O O O Lu O O O O Ti Ti O Ti O O Ti O", "tags": "10110000110111101011100100001110110111110001000101110100000011100101001011211212112221121211122221221211121222221122222121121111121221211112221211111111111111111111111", "positions_angstrom": [[4.74, 8.21, 9.956], [8.443, 6.073, 7.813], [5.838, 5.424, 12.709], [5.425, 10.112, 11.817], [9.724, 2.888, 8.294], [2.887, 0.908, 7.999], [4.263, 3.494, 6.966], [10.034, 6.24, 5.803], [0.739, 9.234, 10.129], [1.797, 1.854, 13.115], [4.219, 4.968, 6.3], [0.307, 5.478, 11.553], [3.472, 1.817, 9.209], [6.063, 6.134, 9.092], [3.776, 10.02, 14.427], [7.697, 0.242, 5.824], [2.696, 1.352, 11.94], [8.454, 5.959, 6.18], [6.861, 1.948, 11.224], [4.337, 5.842, 12.367], [3.227, 9.67, 15.967], [3.634, 6.554, 8.161], [2.22, 6.694, 5.997], [8.953, 3.649, 11.347], [1.938, 1.7, 6.912], [7.77, 4.581, 5.589], [6.352, 8.117, 6.084], [4.83, 7.526, 5.939], [8.527, 5.998, 10.331], [5.428, 1.199, 11.255], [7.275, 3.929, 9.359], [3.028, 2.708, 6.21], [8.909, 8.78, 8.95], [9.708, 4.876, 10.539], [8.655, 2.882, 7.107], [8.996, 1.956, 9.45], [6.688, 7.957, 11.796], [4.281, 1.767, 12.233], [2.428, 1.968, 10.441], [7.946, 2.813, 10.369], [7.491, 9.409, 8.467], [9.236, 10.458, 5.38], [0.541, 7.594, 7.898], [1.137, 9.285, 11.705], [6.641, 9.567, 5.351], [3.904, 3.24, 8.559], [10.012, 4.357, 8.929], [6.783, 9.853, 9.814], [6.643, 8.289, 7.666], [4.575, 6.648, 9.486], [7.549, 5.549, 9.099], [10.492, 9.876, 12.706], [7.672, 0.173, 7.458], [4.044, 7.436, 12.857], [0.144, 10.117, 7.665], [0.609, 8.67, 5.496], [5.844, 3.1, 6.795], [0.024, 8.908, 8.746], [0.727, 7.261, 6.297], [7.322, 1.73, 5.272], [0.373, 6.602, 12.778], [3.272, 4.934, 13.173], [4.005, 5.825, 10.752], [1.306, 0.767, 5.74], [0.179, 10.134, 6.035], [5.951, 8.886, 10.783], [0.671, 2.4, 7.713], [1.085, 6.153, 14.205], [3.73, 6.478, 6.564], [7.495, 7.1, 5.538], [4.829, 1.129, 9.762], [7.357, 3.101, 6.178], [7.559, 5.242, 19.963], [4.907, 1.978, 20.055], [7.426, 7.131, 23.3], [1.005, 3.479, 19.565], [7.102, 3.135, 14.833], [8.574, 1.881, 23.728], [7.524, 4.126, 17.718], [8.9, 3.633, 21.915], [10.461, 5.304, 19.934], [10.202, 8.903, 20.107], [3.324, 5.378, 23.726], [0.926, 3.628, 21.722], [0.887, 8.881, 23.681], [1.015, 10.494, 19.653], [8.96, 1.66, 18.437], [8.575, 8.879, 23.728], [3.809, 1.914, 18.231], [6.174, 3.633, 21.715], [6.214, 0.206, 19.567], [0.654, 7.213, 16.044], [3.672, 5.411, 17.924], [7.426, 3.631, 23.302], [3.33, 8.885, 23.724], [6.133, 8.883, 23.669], [4.766, 8.883, 22.195], [5.061, 3.587, 17.866], [10.017, 8.882, 22.206], [3.329, 1.882, 23.724], [6.863, 6.182, 15.502], [3.645, 3.631, 21.907], [8.231, 7.264, 18.79], [5.533, 8.819, 19.981], [7.836, 0.007, 14.103], [3.65, 7.132, 21.915], [9.648, 8.775, 15.762], [4.765, 1.883, 22.195], [7.429, 0.13, 23.301], [0.885, 1.883, 23.683], [10.017, 1.882, 22.207], [2.179, 3.63, 23.305], [9.097, 8.89, 17.922], [2.232, 1.593, 19.446], [8.898, 7.134, 21.91], [6.129, 5.382, 23.672], [2.179, 7.131, 23.306], [6.176, 7.13, 21.713], [0.928, 7.134, 21.721], [0.409, 7.746, 18.028], [3.649, 0.134, 21.908], [4.96, 5.363, 19.993], [4.343, 8.698, 16.596], [2.184, 0.131, 23.306], [7.449, 2.058, 19.668], [6.37, 6.956, 19.622], [2.56, 3.757, 18.314], [10.365, 0.177, 17.976], [2.305, 8.988, 19.683], [0.881, 5.386, 23.673], [2.334, 6.15, 16.501], [8.571, 5.384, 23.724], [4.763, 5.381, 22.197], [6.285, 4.408, 16.125], [6.133, 1.884, 23.668], [5.2, 0.561, 17.954], [2.923, 0.708, 16.594], [6.316, 3.722, 19.559], [5.499, 6.524, 17.767], [8.902, 0.131, 21.915], [0.928, 0.13, 21.726], [6.177, 0.131, 21.715], [9.064, 5.352, 18.382], [10.013, 5.385, 22.201], [9.504, 9.843, 14.258], [7.933, 1.344, 16.73], [9.707, 5.963, 16.628], [8.066, 10.252, 18.996], [1.512, 1.568, 15.09], [8.077, 1.603, 15.035], [4.311, 4.825, 15.815], [2.503, 6.303, 19.251], [10.066, 3.406, 18.159], [10.274, 1.809, 20.117], [7.308, 6.732, 13.391], [9.413, 7.131, 13.221], [2.491, 10.202, 11.799], [9.937, 1.08, 14.903], [6.065, 8.342, 14.428], [2.632, 4.987, 14.906], [1.28, 7.507, 19.707], [1.788, 8.986, 15.746], [4.793, 8.964, 13.369], [7.221, 8.763, 16.975], [1.35, 7.76, 12.172], [5.971, 7.8, 16.327], [1.807, 3.54, 15.413]]}, "structure_after_r2SCAN": {"cell_angstrom": [10.5, 10.5, 29.0], "elements": "O O O O Si O Si O O O O O Si O O Si Si Si O Si Si O O O Si O Si O O Si O O O Si O O O O O Si Si O O Si O O O O O Si Si O O O O O O Si Si O Si O O O Si Si O O Si O O Si O O Hf Hf O O O O O O O O O Hf Hf O Hf O Hf Hf Hf Hf O O Hf O Hf O O O O O O O O Hf Hf O Hf Hf Hf O O O Hf O O O O O O Hf O Hf O O O O O O Hf Hf O O O Hf O O O O Hf Hf Ti O O O Lu Ti O O O O Lu O O O O Ti Ti O Ti O O Ti O", "tags": "10110000110111101011100100001110110111110001000101110100000011100101001011211212112221121211122221221211121222221122222121121111121221211112221211111111111111111111111", "positions_angstrom": [[4.711, 8.24, 9.936], [8.443, 6.073, 7.813], [5.877, 5.364, 12.584], [5.431, 10.118, 11.802], [9.724, 2.888, 8.294], [2.887, 0.908, 7.999], [4.263, 3.494, 6.966], [10.034, 6.24, 5.803], [0.767, 9.224, 10.106], [1.754, 1.828, 13.078], [4.219, 4.968, 6.3], [0.358, 5.456, 11.484], [3.472, 1.818, 9.207], [6.07, 6.167, 9.106], [3.873, 9.996, 14.344], [7.697, 0.242, 5.824], [2.692, 1.339, 11.928], [8.454, 5.959, 6.18], [6.859, 1.951, 11.224], [4.36, 5.788, 12.319], [3.275, 9.595, 15.844], [3.634, 6.554, 8.161], [2.22, 6.694, 5.997], [8.953, 3.66, 11.344], [1.938, 1.7, 6.912], [7.77, 4.581, 5.589], [6.352, 8.117, 6.084], [4.83, 7.526, 5.939], [8.533, 5.997, 10.337], [5.419, 1.209, 11.26], [7.267, 3.943, 9.367], [3.028, 2.708, 6.21], [8.909, 8.78, 8.954], [9.716, 4.871, 10.522], [8.655, 2.882, 7.107], [8.991, 1.965, 9.452], [6.652, 7.958, 11.755], [4.27, 1.769, 12.235], [2.425, 1.964, 10.434], [7.94, 2.822, 10.371], [7.491, 9.409, 8.467], [9.236, 10.458, 5.38], [0.541, 7.594, 7.898], [1.177, 9.261, 11.674], [6.641, 9.567, 5.351], [3.904, 3.24, 8.559], [10.012, 4.357, 8.929], [6.787, 9.872, 9.804], [6.643, 8.289, 7.666], [4.572, 6.67, 9.479], [7.546, 5.561, 9.103], [10.504, 9.845, 12.638], [7.672, 0.173, 7.458], [4.084, 7.357, 12.884], [0.144, 10.117, 7.665], [0.609, 8.67, 5.496], [5.844, 3.1, 6.795], [0.024, 8.908, 8.746], [0.727, 7.261, 6.297], [7.322, 1.73, 5.272], [0.427, 6.57, 12.704], [3.308, 4.842, 13.094], [3.986, 5.835, 10.72], [1.306, 0.767, 5.74], [0.179, 10.134, 6.035], [5.935, 8.909, 10.746], [0.671, 2.4, 7.713], [1.116, 6.066, 14.111], [3.73, 6.478, 6.564], [7.495, 7.1, 5.538], [4.829, 1.135, 9.762], [7.357, 3.101, 6.178], [7.618, 5.148, 19.832], [4.955, 1.887, 19.905], [7.479, 7.038, 23.149], [1.056, 3.389, 19.423], [7.129, 3.109, 14.687], [8.627, 1.788, 23.577], [7.578, 4.056, 17.573], [8.953, 3.54, 21.764], [10.516, 5.205, 19.791], [10.253, 8.831, 19.948], [3.376, 5.285, 23.575], [0.979, 3.536, 21.572], [0.94, 8.788, 23.53], [1.07, 10.426, 19.503], [9.01, 1.579, 18.291], [8.628, 8.786, 23.578], [3.877, 1.835, 18.101], [6.227, 3.54, 21.565], [6.275, 0.116, 19.413], [0.709, 7.163, 15.913], [3.727, 5.334, 17.797], [7.479, 3.538, 23.151], [3.382, 8.792, 23.574], [6.186, 8.79, 23.519], [4.818, 8.79, 22.044], [5.12, 3.493, 17.705], [10.07, 8.789, 22.055], [3.381, 1.789, 23.573], [6.9, 6.112, 15.367], [3.698, 3.538, 21.756], [8.318, 7.172, 18.696], [5.599, 8.726, 19.825], [7.836, -0.033, 13.996], [3.703, 7.039, 21.764], [9.67, 8.734, 15.665], [4.818, 1.79, 22.044], [7.482, 0.037, 23.151], [0.937, 1.79, 23.532], [10.07, 1.789, 22.056], [2.232, 3.537, 23.154], [9.16, 8.799, 17.82], [2.283, 1.514, 19.299], [8.951, 7.042, 21.759], [6.182, 5.289, 23.521], [2.232, 7.038, 23.155], [6.229, 7.037, 21.563], [0.981, 7.041, 21.57], [0.512, 7.71, 17.885], [3.702, 0.041, 21.757], [5.016, 5.272, 19.843], [4.351, 8.557, 16.445], [2.236, 0.038, 23.156], [7.5, 1.977, 19.519], [6.44, 6.872, 19.479], [2.633, 3.691, 18.22], [10.422, 0.111, 17.817], [2.367, 8.923, 19.576], [0.934, 5.293, 23.523], [2.363, 6.079, 16.388], [8.624, 5.291, 23.574], [4.815, 5.288, 22.046], [6.322, 4.344, 16.007], [6.186, 1.791, 23.518], [5.264, 0.474, 17.808], [2.966, 0.604, 16.521], [6.37, 3.637, 19.414], [5.582, 6.412, 17.633], [8.954, 0.038, 21.765], [0.98, 0.037, 21.575], [6.229, 0.038, 21.564], [9.113, 5.256, 18.251], [10.066, 5.292, 22.05], [9.507, 9.801, 14.175], [7.918, 1.309, 16.613], [9.747, 5.944, 16.517], [8.132, 10.185, 18.855], [1.504, 1.47, 15.056], [8.065, 1.563, 14.917], [4.351, 4.788, 15.7], [2.567, 6.243, 19.111], [10.136, 3.313, 18.0], [10.321, 1.718, 19.969], [7.361, 6.662, 13.273], [9.468, 7.109, 13.131], [2.515, 10.19, 11.776], [9.918, 1.046, 14.81], [6.183, 8.294, 14.348], [2.668, 4.898, 14.824], [1.35, 7.442, 19.571], [1.821, 8.95, 15.569], [4.877, 8.892, 13.322], [7.256, 8.661, 16.906], [1.411, 7.735, 12.128], [6.024, 7.706, 16.212], [1.897, 3.431, 15.381]]}, "run_times": ["melt and quench of 2 cells with the learned potential PET-MAD, 64 runs (167 atoms): 2,076 to 5,847 s each on 4 vCPUs (AMD EPYC, Intel Xeon).", "r²SCAN relaxation, 128 runs (167 atoms): 122 to 1,165 s each on 16 vCPUs (AMD EPYC, Intel Xeon).", "HSE06 single point, 4 runs (167 atoms): 754 to 1,381 s each on 16 vCPUs (Intel Xeon)."]}